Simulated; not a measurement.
{"series": "Responses to fields and strains: Wurtzites with 4 Y on cation sites, in a cell of 48 formula units, as a film at +3% strain", "what_changes": "the host", "about": "These values are gathered from the members' own records, and the series may have further members that aren't given here. A pair of members is compared in the methods that have both. The methods disagree on it if two put it in opposite orders, each by more than any stated margin, and it's otherwise too close to tell if one is within that margin. Signs are counted likewise. A percentage is null where the mean size is within the margin. Agreement between methods doesn't show that they're right.", "quantities": [{"quantity": "the wurtzite phase's static permittivity along c", "methods_and_checks": [{"for": ["AlN", "Al0.75Sc0.25N", "Al0.67Sc0.33N"], "about": "DFT, for one domain at 0 K, from structures that the learned potential PET-MAD proposed. Each functional has its own relaxations. Against measurements, the static permittivity of stress-free cells in r²SCAN+rVV10 had errors of −35 to +15% (9 values) in AlN and its alloys."}, {"for": ["GaN"], "about": "DFT, for one domain at 0 K, from structures that the learned potential PET-MAD proposed. Each functional has its own relaxations. Against measurements, the static permittivity of stress-free cells in r²SCAN+rVV10 had errors of +0 to +1% (2 values) in GaN."}], "members": [{"member": "AlN", "r²SCAN+rVV10": 11.05, "r²SCAN": 11.05, "PBEsol": 11.99, "LDA": 11.69}, {"member": "GaN", "r²SCAN+rVV10": 12.24, "r²SCAN": 12.31, "PBEsol": 13.11, "LDA": 12.58}, {"member": "Al0.75Sc0.25N", "r²SCAN+rVV10": 15.81, "r²SCAN": 15.81, "PBEsol": 17.52, "LDA": 17.27}, {"member": "Al0.67Sc0.33N", "r²SCAN+rVV10": 17.7, "r²SCAN": 17.42, "PBEsol": 20.51, "LDA": 20.86}], "agreement": {"margin": 0.05, "all methods": {"on_each_member's_sign": {"agree": 4, "disagree": 0}, "on_each_pair's_order": {"agree": 6, "disagree": 0}}, "r²SCAN against r²SCAN+rVV10": {"on_each_member's_sign": {"agree": 4, "disagree": 0}, "on_each_pair's_order": {"agree": 6, "disagree": 0}, "mean_difference": -0.0525, "mean_absolute_difference_as_percent_of_the_mean_size": 0.6, "mean_absolute_difference_in_changes_between_members_as_percent_of_their_mean_size": 4.5}, "PBEsol against r²SCAN+rVV10": {"on_each_member's_sign": {"agree": 4, "disagree": 0}, "on_each_pair's_order": {"agree": 6, "disagree": 0}, "mean_difference": 1.58, "mean_absolute_difference_as_percent_of_the_mean_size": 11.1, "mean_absolute_difference_in_changes_between_members_as_percent_of_their_mean_size": 28.0}, "LDA against r²SCAN+rVV10": {"on_each_member's_sign": {"agree": 4, "disagree": 0}, "on_each_pair's_order": {"agree": 6, "disagree": 0}, "mean_difference": 1.4, "mean_absolute_difference_as_percent_of_the_mean_size": 9.9, "mean_absolute_difference_in_changes_between_members_as_percent_of_their_mean_size": 39.5}}}, {"quantity": "the wurtzite phase's e33, in C/m²", "methods_and_checks": [{"for": ["AlN", "Al0.75Sc0.25N", "Al0.67Sc0.33N"], "about": "DFT, for one domain at 0 K, from structures that the learned potential PET-MAD proposed. Each functional has its own relaxations. Against measurements, the constants e of stress-free cells in r²SCAN+rVV10 had errors of −13 to +24% (14 values) in AlN and its alloys."}, {"for": ["GaN"], "about": "DFT, for one domain at 0 K, from structures that the learned potential PET-MAD proposed. Each functional has its own relaxations. This quantity wasn't checked against measurements in GaN."}], "members": [{"member": "AlN", "r²SCAN+rVV10": 2.32, "r²SCAN": 2.26, "PBEsol": 2.49, "LDA": 2.56}, {"member": "GaN", "r²SCAN+rVV10": 1.53, "r²SCAN": 1.47, "PBEsol": 1.54, "LDA": 1.6}, {"member": "Al0.75Sc0.25N", "r²SCAN+rVV10": 3.23, "r²SCAN": 3.13, "PBEsol": 3.58, "LDA": 3.73}, {"member": "Al0.67Sc0.33N", "r²SCAN+rVV10": 3.78, "r²SCAN": 3.62, "PBEsol": 4.31, "LDA": 4.58}], "agreement": {"margin": 0.015, "all methods": {"on_each_member's_sign": {"agree": 4, "disagree": 0}, "on_each_pair's_order": {"agree": 6, "disagree": 0}}, "r²SCAN against r²SCAN+rVV10": {"on_each_member's_sign": {"agree": 4, "disagree": 0}, "on_each_pair's_order": {"agree": 6, "disagree": 0}, "mean_difference": -0.095, "mean_absolute_difference_as_percent_of_the_mean_size": 3.5, "mean_absolute_difference_in_changes_between_members_as_percent_of_their_mean_size": 4.4}, "PBEsol against r²SCAN+rVV10": {"on_each_member's_sign": {"agree": 4, "disagree": 0}, "on_each_pair's_order": {"agree": 6, "disagree": 0}, "mean_difference": 0.265, "mean_absolute_difference_as_percent_of_the_mean_size": 9.8, "mean_absolute_difference_in_changes_between_members_as_percent_of_their_mean_size": 22.7}, "LDA against r²SCAN+rVV10": {"on_each_member's_sign": {"agree": 4, "disagree": 0}, "on_each_pair's_order": {"agree": 6, "disagree": 0}, "mean_difference": 0.403, "mean_absolute_difference_as_percent_of_the_mean_size": 14.8, "mean_absolute_difference_in_changes_between_members_as_percent_of_their_mean_size": 32.0}}}, {"quantity": "the wurtzite phase's d33 with its plane clamped, in pm/V", "methods_and_checks": [{"for": ["AlN", "Al0.75Sc0.25N", "Al0.67Sc0.33N"], "about": "DFT, for one domain at 0 K, from structures that the learned potential PET-MAD proposed. Each functional has its own relaxations. Against measurements, the constants d of stress-free cells in r²SCAN+rVV10 had errors of −22 to +28% (9 values) in AlN and its alloys."}, {"for": ["GaN"], "about": "DFT, for one domain at 0 K, from structures that the learned potential PET-MAD proposed. Each functional has its own relaxations. This quantity wasn't checked against measurements in GaN."}], "members": [{"member": "AlN", "r²SCAN+rVV10": 8.99, "r²SCAN": 8.71, "PBEsol": 10.82, "LDA": 10.67}, {"member": "GaN", "r²SCAN+rVV10": 5.29, "r²SCAN": 5.12, "PBEsol": 5.69, "LDA": 5.53}, {"member": "Al0.75Sc0.25N", "r²SCAN+rVV10": 19.21, "r²SCAN": 18.32, "PBEsol": 25.61, "LDA": 26.17}, {"member": "Al0.67Sc0.33N", "r²SCAN+rVV10": 28.23, "r²SCAN": 26.25, "PBEsol": 40.49, "LDA": 42.48}], "agreement": {"margin": 0.05, "all methods": {"on_each_member's_sign": {"agree": 4, "disagree": 0}, "on_each_pair's_order": {"agree": 6, "disagree": 0}}, "r²SCAN against r²SCAN+rVV10": {"on_each_member's_sign": {"agree": 4, "disagree": 0}, "on_each_pair's_order": {"agree": 6, "disagree": 0}, "mean_difference": -0.83, "mean_absolute_difference_as_percent_of_the_mean_size": 5.4, "mean_absolute_difference_in_changes_between_members_as_percent_of_their_mean_size": 7.6}, "PBEsol against r²SCAN+rVV10": {"on_each_member's_sign": {"agree": 4, "disagree": 0}, "on_each_pair's_order": {"agree": 6, "disagree": 0}, "mean_difference": 5.22, "mean_absolute_difference_as_percent_of_the_mean_size": 33.8, "mean_absolute_difference_in_changes_between_members_as_percent_of_their_mean_size": 50.8}, "LDA against r²SCAN+rVV10": {"on_each_member's_sign": {"agree": 4, "disagree": 0}, "on_each_pair's_order": {"agree": 6, "disagree": 0}, "mean_difference": 5.78, "mean_absolute_difference_as_percent_of_the_mean_size": 37.5, "mean_absolute_difference_in_changes_between_members_as_percent_of_their_mean_size": 59.9}}}, {"quantity": "the wurtzite phase's thickness coupling kt², in %", "methods_and_checks": [{"for": ["AlN", "Al0.75Sc0.25N", "Al0.67Sc0.33N"], "about": "DFT, for one domain at 0 K, from structures that the learned potential PET-MAD proposed. Each functional has its own relaxations. Against measurements, the coupling of stress-free cells in r²SCAN+rVV10 had errors of −4 to +94% (7 values) in AlN and its alloys."}, {"for": ["GaN"], "about": "DFT, for one domain at 0 K, from structures that the learned potential PET-MAD proposed. Each functional has its own relaxations. This quantity wasn't checked against measurements in GaN."}], "members": [{"member": "AlN", "r²SCAN+rVV10": 17.6, "r²SCAN": 16.7, "PBEsol": 20.2, "LDA": 20.9}, {"member": "GaN", "r²SCAN+rVV10": 7.0, "r²SCAN": 6.5, "PBEsol": 7.0, "LDA": 7.4}, {"member": "Al0.75Sc0.25N", "r²SCAN+rVV10": 30.7, "r²SCAN": 29.0, "PBEsol": 37.1, "LDA": 39.0}, {"member": "Al0.67Sc0.33N", "r²SCAN+rVV10": 40.5, "r²SCAN": 38.1, "PBEsol": 49.0, "LDA": 51.3}], "agreement": {"margin": 0.15, "all methods": {"on_each_member's_sign": {"agree": 4, "disagree": 0}, "on_each_pair's_order": {"agree": 6, "disagree": 0}}, "r²SCAN against r²SCAN+rVV10": {"on_each_member's_sign": {"agree": 4, "disagree": 0}, "on_each_pair's_order": {"agree": 6, "disagree": 0}, "mean_difference": -1.38, "mean_absolute_difference_as_percent_of_the_mean_size": 5.7, "mean_absolute_difference_in_changes_between_members_as_percent_of_their_mean_size": 5.7}, "PBEsol against r²SCAN+rVV10": {"on_each_member's_sign": {"agree": 4, "disagree": 0}, "on_each_pair's_order": {"agree": 6, "disagree": 0}, "mean_difference": 4.38, "mean_absolute_difference_as_percent_of_the_mean_size": 18.3, "mean_absolute_difference_in_changes_between_members_as_percent_of_their_mean_size": 25.8}, "LDA against r²SCAN+rVV10": {"on_each_member's_sign": {"agree": 4, "disagree": 0}, "on_each_pair's_order": {"agree": 6, "disagree": 0}, "mean_difference": 5.7, "mean_absolute_difference_as_percent_of_the_mean_size": 23.8, "mean_absolute_difference_in_changes_between_members_as_percent_of_their_mean_size": 31.9}}}, {"quantity": "the wurtzite phase's C33, in GPa", "methods_and_checks": [{"for": ["AlN", "Al0.75Sc0.25N", "Al0.67Sc0.33N"], "about": "DFT, for one domain at 0 K, from structures that the learned potential PET-MAD proposed. Each functional has its own relaxations. Against measurements, the stiffness of stress-free cells in r²SCAN+rVV10 had errors of −16 to +14% (19 values) in AlN and its alloys."}, {"for": ["GaN"], "about": "DFT, for one domain at 0 K, from structures that the learned potential PET-MAD proposed. Each functional has its own relaxations. Against measurements, the stiffness of stress-free cells in r²SCAN+rVV10 had errors of −2 to +5% (5 values) in GaN."}], "members": [{"member": "AlN", "r²SCAN+rVV10": 258.0, "r²SCAN": 260.0, "PBEsol": 230.0, "LDA": 240.0}, {"member": "GaN", "r²SCAN+rVV10": 289.0, "r²SCAN": 287.0, "PBEsol": 271.0, "LDA": 290.0}, {"member": "Al0.75Sc0.25N", "r²SCAN+rVV10": 168.0, "r²SCAN": 171.0, "PBEsol": 140.0, "LDA": 143.0}, {"member": "Al0.67Sc0.33N", "r²SCAN+rVV10": 134.0, "r²SCAN": 138.0, "PBEsol": 106.0, "LDA": 108.0}], "agreement": {"margin": 1.5, "all methods": {"on_each_member's_sign": {"agree": 4, "disagree": 0}, "on_each_pair's_order": {"agree": 6, "disagree": 0}}, "r²SCAN against r²SCAN+rVV10": {"on_each_member's_sign": {"agree": 4, "disagree": 0}, "on_each_pair's_order": {"agree": 6, "disagree": 0}, "mean_difference": 1.75, "mean_absolute_difference_as_percent_of_the_mean_size": 1.3, "mean_absolute_difference_in_changes_between_members_as_percent_of_their_mean_size": 3.4}, "PBEsol against r²SCAN+rVV10": {"on_each_member's_sign": {"agree": 4, "disagree": 0}, "on_each_pair's_order": {"agree": 6, "disagree": 0}, "mean_difference": -25.5, "mean_absolute_difference_as_percent_of_the_mean_size": 12.0, "mean_absolute_difference_in_changes_between_members_as_percent_of_their_mean_size": 5.4}, "LDA against r²SCAN+rVV10": {"on_each_member's_sign": {"agree": 4, "disagree": 0}, "on_each_pair's_order": {"agree": 6, "disagree": 0}, "mean_difference": -17.0, "mean_absolute_difference_as_percent_of_the_mean_size": 8.2, "mean_absolute_difference_in_changes_between_members_as_percent_of_their_mean_size": 15.9}}}]}